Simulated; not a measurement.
{"formula": "BaZnSnS4", "space_group": "Fdd2", "property": "point defect", "of": {"defect": "F on S's site", "site": ["S", "16b", 0.1263, 0.4569, 0.8791]}, "method": {"name": "r²SCAN+rVV10 supercell at one k-point, searched from several starting structures in PBEsol, corrected for its size, and set against HSE06's band edges", "program": "VASP 6.6.1, with our DFT code for the band edges and the permittivity, and pydefect 0.10.1 for the correction"}, "notes": ["The remaining notes are on the crystal's structure and ground state.", "The gap in r²SCAN+rVV10 is typically 20 to 30% too narrow, by our tests."], "caution": "Some of these results are doubtful; see the notes after them.", "structure": {"cell": {"a": 21.391, "b": 21.868, "c": 12.689}, "sites": [["Ba", "8a", 0, 0, 0.0034], ["Ba", "8a", 0, 0, 0.5], ["Ba", "16b", 0.001, 0.2482, 0.0019], ["Zn", "16b", 0.0723, 0.1253, 0.2143], ["Zn", "16b", 0.1115, 0.1246, 0.7501], ["Sn", "16b", 0.0701, 0.375, 0.2917], ["Sn", "16b", 0.1132, 0.3757, 0.752], ["S", "16b", 0.0277, 0.3759, 0.6327], ["S", "16b", 0.0327, 0.124, 0.8718], ["S", "16b", 0.0457, 0.1261, 0.3886], ["S", "16b", 0.0482, 0.3742, 0.1083], ["S", "16b", 0.1248, 0.4573, 0.3776], ["S", "16b", 0.1263, 0.4569, 0.8791], ["S", "16b", 0.125, 0.0431, 0.1294], ["S", "16b", 0.1245, 0.0432, 0.6266]], "relaxed_in": "r²SCAN+rVV10", "starting_structure": "a measured one from the Crystallography Open Database"}, "values": {"host_band_gap_eV": 3.42, "stable_charges": [1, -1], "transition_levels": [{"charges": "+1/-1", "above_valence_band_eV": 2.0, "below_conduction_band_eV": 1.41}], "formation_energy_with_fermi_level_at_valence_band_top_eV": {"+1": -0.03, "0": 2.12, "-1": 3.98}, "formation_energy_with_fermi_level_in_mid_gap_eV": 1.68, "growth_for_these_energies": {"favours_the_defect": "most", "chemical_potentials_from_elements_at_0_K_eV": {"F": -4.16, "S": -0.53}, "in_equilibrium_with": ["the phases into which the crystal would decompose, in its place", "solid BaSnS₃ from the Materials Project", "solid SnS from the Materials Project", "solid Ba₂SnS₃F₂ from the Materials Project"]}, "capture_of_a_carrier": {"charge_before": -1, "captures": "hole", "zero_phonon_line_eV": 1.86, "relaxation_energy_eV": 1.05, "mean_phonon_energy_meV": null, "huang_rhys_factor": null, "classical_barrier_to_nonradiative_capture_eV": null, "emission_peak_if_radiative_eV": 0.82, "emission_width_at_300_K_eV": 0.56}}, "ground_state": {"method": "r²SCAN+rVV10", "program": "our DFT code", "energy_above_hull_meV_per_atom": 10, "magnetic_order": "none"}, "notes_on_the_results": {"notes": ["Charges from +1 to −1 were calculated, in a supercell of 56 atoms whose images lie 12.4 Å apart. There, at one mean-value k-point, away from Γ, VASP relaxed 15 defect structures with PBEsol, and then, with r²SCAN+rVV10, the best at each charge that the defect held. A relaxation stops, often at its first step in the second functional, once it is predicted to gain under 4 meV more in the first or 8 meV in the second, and that gain is counted. One that runs out of steps may have up to 50 meV left. The size correction (after Kumagai and Oba) uses a static permittivity of 7.5 to 9.1 by axis. Of three sites it is on the one that is lowest at a charge of +1, by 0.00 and 0.20 eV in PBEsol. Its other charges were started only there, and on another site its levels may differ. Of the eight sites that S has, only three were calculated.", "Aligned by the mean electrostatic potential, HSE06's valence-band top lies 0.41 eV below r²SCAN+rVV10's, and its conduction-band bottom 0.24 eV above r²SCAN+rVV10's, whose gap is 2.77 eV with the supercell's settings. These values leave out spin–orbit coupling, which narrows the ground state's gap by 0.02 eV. Unless it is said below, a deep level stays put while those edges move, so its depth changes by that edge's shift.", "The level (+1/−1) takes more than one electron at once (negative U), and there the charge 0 lies 0.14 eV higher.", "At a charge of +1, it has 1 Sn at 2.01 Å and 1 Ba at 3.11 Å, where S had 1 Zn at 2.38 Å, 1 Sn at 2.42 Å and 2 Ba at 3.26 Å (of which 1 Ba is now 3.51 Å away and 1 Zn is now 3.35 Å away), and lies 0.6 Å off the site, and one Zn atom has moved 0.8 Å away from the defect's site. At a charge of −1, it has 1 Sn at 2.22 Å and 2 Ba at 2.72 to 3.05 Å, where S had 1 Zn at 2.38 Å, 1 Sn at 2.42 Å and 2 Ba at 3.26 Å (of which 1 Zn is now 4.43 Å away and 1 Sn is now 3.37 Å away), and lies 1.5 Å off the site, and one Zn atom has moved 1.0 Å away from the defect's site.", "These energies put the crystal 10 meV per atom above its competing phases of other formulas, which is within the functional's error, so it is taken as level with them, which narrows the chemical potentials' range or fixes them.", "At a charge of −1 the defect can capture a hole from the valence-band top, which frees 1.86 eV. The atoms then rearrange, by 13.5 amu^½ Å in mass-weighted distance, and give 1.05 eV to phonons, so the emission peaks at 0.82 eV. Of that relaxation, 0.13 eV is the correction for the cell's size, mostly for the ions' polarisation beyond it. The motion and its forces are only those within the cell. An atom moves by 1.5 Å or more, so that distance is too long if a like site lies nearer. By the forces that set off that motion, the phonons' mean energy is 17 meV, and so the Huang–Rhys factor is 63. That makes the band 0.31 eV wide at half its height in the cold, and 0.56 eV at 300 K. The two states' parabolas cross 0.16 eV up, which is the classical barrier to capture without light. Any error in HSE06's gap passes into these energies. This capture is at the level (0/−1), 1.86 eV above the valence-band top and 1.55 eV below the conduction-band bottom. That isn't among the levels above, since the state at a charge of 0 misses being stable by 0.14 eV where it comes nearest. In that state, with one unpaired electron and 57% of the atoms' spin on one Sn and one S, it has 1 Zn at 2.03 Å, 1 Sn at 2.45 Å and 1 Ba at 2.90 Å, where S had 1 Zn at 2.38 Å, 1 Sn at 2.42 Å and 2 Ba at 3.26 Å (of which 1 Ba is now 3.75 Å away), and lies 0.6 Å off the site. One pair of parabolas doesn't describe so long a move, so the phonons' energy, the Huang–Rhys factor and the barrier can't be trusted. The hole is taken from its band's edge, though by this method it first traps itself in this crystal, by 0.15 eV, which would lower the zero-phonon line by as much. In our tests in GaN, this method's emission peaks were 0.15 to 0.9 eV too low.", "F₂ is taken as no richer than at 1000 K and 1 bar, and all else is at 0 K. With the Fermi level less than 0.03 eV above the valence-band top its energy is below zero, so it would form until it had pushed the Fermi level back.", "Only the nearest neighbours are listed, so longer bonds may be left out. HSE06 often makes so wide a gap too narrow, by a few tenths of an eV or, in the widest, by over 2 eV, so levels may lie further from one edge or both than is given, and one just inside the true gap may be missed. The edges' error also passes into the formation energies of charged states, and of those with a shallow or localised carrier."], "on_the_method": {"known_error": "Twenty donors' levels were 0.15 eV from measured ones on average, but the seven deeper than 0.1 eV were 0.4 off and the worst 1.4; formation energies were 0.5 eV off for Schottky and Frenkel pairs, nearly all in halides, and a like calculation of neutral oxygen vacancies was 0.8 eV off."}}, "run_times": {"this_property": ["Our DFT code, r²SCAN single point, 2 runs (56 atoms): 15 s (2×2×2 k-mesh) and 43 s (3×3×3 k-mesh) on 16 vCPUs (AMD EPYC).", "Our DFT code, r²SCAN single point with band energies, 2 runs (56 atoms, 2×2×2 k-mesh): 27 s (bands at 4 k-points) and 60 s (bands at 35 k-points) on 16 vCPUs (AMD EPYC).", "Our DFT code, HSE06 single point with band energies (56 atoms, 4 k-points, bands at 1 k-point): 11 min on 32 vCPUs (Intel Xeon).", "Our DFT code, r²SCAN single point with band energies (56 atoms, 3×3×3 k-mesh, bands at 4 k-points): 83 s on 16 vCPUs (Intel Xeon).", "Our DFT code, r²SCAN DFPT Γ-point phonons, permittivity and Born charges with their ground state (56 atoms, 16 k-points, further k-points of its own for the field's response): 20 min on 16 vCPUs (Intel Xeon).", "pydefect, finite-size charge corrections, 14 runs: 2 to 3 s each on 4 vCPUs (AMD EPYC), summing to 30 s.", "Its runs, timed or not, include those on the perfect crystal, and any on an element, but not those behind its hull of competing phases."]}}